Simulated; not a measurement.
{"formula": "HfTiIrPd", "space_group": "F-43m", "property": "orbital make-up of the electronic states", "method": {"name": "r²SCAN, with Löwdin's projections of the states", "program": "our DFT code", "known_error": "In our tests on 61 crystals, our DFT code and VASP agreed within 0.05 eV on a centre and 1 point on a share nine times in ten, but another choice of orbitals often changes a share by 10 to 60% of itself, and typically moves a centre by 0.1 eV, or by 0.3 for an early metal's d and 0.7 for a metal's p."}, "notes": ["Our DFT code projects the states on free atoms' orbitals, made orthogonal by Löwdin's method, and our own script averages over energy, so counts and shares are approximate.", "A shell's centre is the mean energy of the middle 80% of its filled states, over all its element's atoms, and its marks are the means around their 10% and 90% points. Its count includes its share of the bonds, so a formally empty shell has one too.", "Energies are from the Fermi level, and states are counted down to −12 eV, or −17 for Hf 5d and Ti 3d. A shell may have gaps between its marks, so its centre is a mean and needn't be a level. Weight in a distant band can pull a mark far out, and the centre too.", "Densities of states are of both spins, and are converged to about 5%, except beside narrow peaks and in dips. Those at the Fermi level are averaged over about 0.1 eV, so beside a steep edge they take in its tail.", "The rest of the states lies in shells that aren't named, such as most elements' outer s, or in no orbital, as between the atoms. Most metals' empty p shells aren't projected on, so their neighbours' counts and shares take in part of that weight.", "These states are calculated without spin–orbit coupling, which would split Hf 5d and Ir 5d."], "values": {"filled_shells": {"Hf 5d": {"electrons_per_atom": 3.0, "centre_eV": -3.43, "lower_mark_eV": -5.5, "upper_mark_eV": -0.5}, "Ti 3d": {"electrons_per_atom": 2.8, "centre_eV": -2.43, "lower_mark_eV": -5.1, "upper_mark_eV": -0.2}, "Ir 5d": {"electrons_per_atom": 7.9, "centre_eV": -3.71, "lower_mark_eV": -5.2, "upper_mark_eV": -2.2}, "Pd 4d": {"electrons_per_atom": 9.2, "centre_eV": -4.09, "lower_mark_eV": -5.4, "upper_mark_eV": -2.1}}, "states_at_the_fermi_level_per_eV_per_atom": 0.88, "mean_states_per_eV_per_atom_in_ranges_from_the_fermi_level": {"−1.5 to 0 eV": 0.54, "−0.3 to 0 eV": 0.74, "0 to 0.3 eV": 1.15, "0 to 1.5 eV": 1.43}, "shares_at_the_fermi_level_percent": {"Ti 3d": 47, "Hf 5d": 18, "Ir 5d": 13, "Pd 4d": 10, "the rest": 12}, "states_at_the_fermi_level_per_eV_per_atom_of_its_element": {"Hf 5d": 0.65, "Ti 3d": 1.65, "Ir 5d": 0.46, "Pd 4d": 0.34}}, "structure": {"cell": {"a": 6.419}, "sites": [["Hf", "4a", 0, 0, 0], ["Ti", "4b", 0.5, 0.5, 0.5], ["Ir", "4c", 0.25, 0.25, 0.25], ["Pd", "4d", 0.75, 0.75, 0.75]], "relaxed_in": "r²SCAN", "starting_structure": "a calculated one from the Alexandria database"}, "ground_state": {"method": "r²SCAN", "program": "our DFT code", "energy_above_hull_meV_per_atom": 120, "magnetic_order": "none"}, "notes_on_the_results": {"notes": ["Within 1.5 eV of the Fermi level the density of states, per eV and atom and averaged over about 0.1 eV, is highest (2.09) at +1.00 eV. It stays above half of that from +0.08 to +1.48 eV. Within 1.5 eV of the Fermi level it is lowest (0.25) at −1.25 eV."]}, "run_times": {"this_property": ["Our DFT code, r²SCAN single point with density of states (4 atoms, 10×10×10 k-mesh, 18×18×18 k-mesh for the density of states): 18 s on 4 vCPUs (AMD EPYC)."]}}